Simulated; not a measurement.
{"material": "amorphous Ti₇₁Bi₂₉ oxide", "nominal_atomic_percent": {"Bi": 10.16, "O": 64.97, "Ti": 24.87}, "how_its_cells_were_made": "The learned potential PET-MAD-S 1.6 cooled 6 melts of about 99 atoms (starting temperature 3500 to 4200 K) at 77 to 92 K/ps, with its pressure corrected to DFT's, to 45% of their starting temperature, and then to 300 K in a few ps. VASP, in r²SCAN+rVV10 without spin, then relaxed each glass's atoms and volume at 0 K. Springs kept the hot anions from pairing. So fast a quench leaves more disorder than a real glass has, and the composition may really crystallise or unmix.", "cell": "Number 2 of 6. One cell's values scatter about the glass's.", "atoms_in_the_cell": {"Bi": 10, "O": 65, "Ti": 25}, "structure": {"method": "A learned potential's quench, last relaxed in r²SCAN+rVV10 by our DFT code.", "cubic_cell_side_angstrom": 10.728, "positions_angstrom": {"Bi": [[4.49, 2.66, 2.51], [9.15, 5.68, 8.46], [4.2, 3.25, 9.42], [0.27, 3.22, 6.48], [7.37, 2.37, 6.2], [3.55, 1.8, 6.03], [10.34, 0.05, 10.2], [1.38, 3.84, 0.86], [7.35, 5.39, 0.84], [6.98, 0.77, 0.94]], "O": [[9.37, 2.95, 5.12], [3.93, 1.31, 8.18], [2.8, 3.91, 6.41], [9.3, 7.15, 2.39], [2.32, 8.95, 2.94], [1.62, 10.11, 8.92], [3.6, 0.49, 3.94], [8.55, 1.25, 3.03], [5.66, 4.95, 2.41], [8.32, 9.66, 1.11], [8.83, 0.39, 5.91], [2.08, 8.91, 6.45], [2.98, 7.12, 8.45], [8.28, 3.23, 1.17], [9.61, 6.64, 5.41], [9.5, 3.56, 8.09], [5.15, 7.11, 7.01], [5.39, 5.56, 10.63], [6.4, 0.83, 4.87], [0.79, 4.94, 4.84], [1.04, 7.64, 9.87], [3.11, 9.68, 0.53], [6.89, 3.3, 4.23], [6.85, 9.5, 3.64], [8.37, 1.23, 10.06], [8.88, 7.08, 10.53], [6.89, 0.18, 7.85], [2.44, 5.87, 0.23], [2.89, 1.61, 1.42], [3.07, 3.21, 3.9], [4.8, 5.19, 4.87], [7.74, 8.61, 6.52], [4.16, 7.6, 10.55], [6.68, 7.82, 1.26], [8.52, 4.99, 3.43], [0.66, 6.12, 7.44], [4.39, 8.42, 4.67], [7.83, 4.47, 9.66], [10.66, 5.36, 10.01], [4.92, 10.28, 2.22], [8.82, 9.35, 9.19], [10.43, 8.89, 6.69], [0.91, 0.16, 2.64], [4.64, 5.13, 8.37], [0.21, 8.77, 1.17], [10.55, 3.69, 2.83], [2.09, 4.03, 9.24], [5.58, 1.44, 10.09], [6.06, 9.75, 10.42], [2.68, 6.72, 5.52], [7.12, 7.01, 4.01], [10.68, 2.39, 10.48], [0.46, 5.83, 1.83], [4.21, 9.22, 8.53], [5.45, 3.28, 6.86], [3.73, 3.94, 1.02], [1.46, 1.09, 6.31], [4.36, 7.49, 2.27], [0.77, 7.5, 4.06], [7.12, 5.38, 6.17], [2.89, 5.73, 3.01], [4.67, 10.18, 6.24], [10.13, 0.42, 8.06], [6.71, 7.41, 9.12], [9.36, 9.39, 3.68]], "Ti": [[9.0, 2.94, 10.13], [3.98, 5.9, 1.18], [1.68, 5.87, 9.05], [8.16, 0.01, 4.25], [4.96, 6.85, 9.0], [7.98, 8.38, 2.55], [6.53, 5.09, 3.98], [2.64, 8.73, 9.68], [2.99, 7.44, 3.73], [8.5, 10.03, 7.41], [5.14, 10.18, 4.37], [2.68, 4.8, 4.81], [5.3, 5.1, 6.62], [8.94, 3.11, 3.25], [2.75, 0.03, 2.26], [0.9, 10.29, 7.21], [0.73, 7.41, 6.01], [0.39, 9.16, 2.9], [10.58, 7.03, 0.56], [5.27, 0.14, 8.76], [4.87, 8.84, 1.11], [7.59, 8.52, 10.28], [7.89, 7.05, 5.65], [3.93, 8.47, 6.56], [10.32, 5.68, 3.48]]}}, "density": {"method": "The volume that VASP's r²SCAN+rVV10 gave after the learned potential's quench.", "known_error": "It was 4% from the measured density (root mean square) in 45 oxide glasses and dense films.", "g_per_cm3": 5.82}, "thermal_conductivity": {"method": "Calculated by the harmonic theory of Allen and Feldman, in r²SCAN+rVV10 without spin, by our plane-wave PAW DFT code. That relaxed the cell's atoms again at its volume, to 0.003 eV/Å, and found its force constants by perturbation theory, at 500 eV and Γ. They were interpolated to 4×4×4 wavevectors, with the long-ranged forces of the Born charges. A mode's diffusivity sums its couplings to the others by the heat flux, and we gave that sum's delta function a Gaussian's standard deviation of 1.1 meV, which is four spacings of the lower half of the modes. The modes have Bose–Einstein statistics, and the structure is frozen at every temperature. Anharmonicity, the long free paths of sound waves, any electrons' heat and a film's interfaces are left out.", "known_error": "It usually reads low, and it failed its check on films. For about 55 bulk oxide glasses at room temperature, it gave a median 0.8 of the measured value, and 0.65 to 1.1 for eight in ten. About a quarter of those were measured as diffusivities, which we multiplied by our own heat capacities. For 19 oxide and nitride films the median was 0.8 too, but that range was 0.5 to 1.6, and it predicted the changes between one laboratory's films no better than assuming none. In–Zn and In–Ga–Zn oxides read 0.45 to 0.75, and no oxide of Hf or Zr could be checked. Other temperatures are nearly unchecked, and the cold values can be much lower still, as Si₃N₄'s was at 100 K.", "at_300_k_w_per_m_k": 0.927, "along_x_y_and_z_at_300_k_w_per_m_k": [0.955, 0.879, 0.948], "by_temperature_w_per_m_k": {"100 K": 0.398, "150 K": 0.597, "200 K": 0.746, "250 K": 0.852, "300 K": 0.927, "400 K": 1.02, "500 K": 1.07, "600 K": 1.1}}, "dielectric_response": {"method": "Perturbation theory in r²SCAN+rVV10 by our DFT code, on a shifted 2×2×2 mesh, with the ions' part from the harmonic modes at Γ. One soft mode can dominate that part in a cell.", "known_error": "These weren't themselves checked against measurements. In 356 oxide cells both constants were a median 2% above those of a method in VASP, whose static constant erred by about 25% against measured oxides. That one was 1.6 to 1.8 times too high for five of nine films with much La or Zr, and only 0.4 to 0.6 of the four highest measured constants, those of Nb₂O₅, SrTa₂O₆, LaLuO₃ and a bismuth borate.", "electronic_dielectric_constant": 5.86, "static_dielectric_constant": 40.9, "mean_born_charges_e": {"Bi": 4.67, "O": -2.72, "Ti": 5.21}}, "run_times": ["r²SCAN+rVV10 relaxation, perturbation theory with a field and Allen–Feldman sums in our DFT code (100 atoms): 609 s on 16 vCPUs (AMD EPYC)."]}